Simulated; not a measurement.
{"step": "Ni(Cp)* + H* → Ni* + CpH*", "abbreviations": {"CpH": "cyclopentadiene, C5H6", "Cp": "cyclopentadienyl, C5H5"}, "face": "NiSi(010)", "about": "Part of a network of reactions for the thermal atomic layer deposition of NiSi on itself. The slab was cut from the crystal at rev-vdW-DF2's lattice (a = 5.156, b = 3.364, c = 5.600 Å), and is 6.7 Å thick, with its lowest 40% of atoms held and Ni and Si outermost. In rev-vdW-DF2 its surface energy is 16% above that of the lowest face that was tried, (111), at chemical potentials midway between those of the film's equilibria with its two neighbouring solids. In rev-vdW-DF2's tests of this slab with Cl, CO and an adatom, a finer k-mesh than the energies' moved an energy of adsorption by up to 0.01 eV (0.9%), a wider cell (where the site was the same) by 0.05 eV (3.9%), and more held layers by 0.03 eV (2.3%), where the percentages are of those energies' mean size. Large adsorbates in the wide cell also shift the top atoms sideways, by up to 0.5 Å, which those tests don't cover. ", "method": "Plane-wave PAW DFT in our DFT code. rev-vdW-DF2 made the structures and vibrations, from starts that learned potentials proposed, and r²SCAN+rVV10, optB88-vdW and RPBE are single points on those structures. optB88-vdW is close kin to rev-vdW-DF2, so their agreement shows little, and RPBE has no dispersion, so it binds large fragments too weakly. A star marks what is adsorbed. Each fragment is alone in its cell on a clean face, where a film that grows is crowded and rough. Energies are electronic, with no zero-point energy unless they say so. The slab is Ni40Si40, with its lowest 32 atoms held, in a cell of 1.16 nm² by 25 Å, with a dipole correction. Its k-mesh is 2×2 shifted for structures and 3×3 shifted for energies, which are extrapolated from a Gaussian smearing of 0.2 eV. Each energy had a search for lower electronic states. rev-vdW-DF2's also tested for a magnet, and the other methods have spin only where it found one. Wavenumbers are with the slab held still, so by the reduced mass the stretch of a bond to one of its atoms is too low, by up to about half where that atom is much the lighter. Reactants and products are each at their lowest found, and apart, from runs that aren't among those timed here. Atoms count as bonded within 1.22 times the sum of their covalent radii plus 0.1 Å, and hollows of different stacking aren't told apart.", "search": "The learned potential PET-MAD began 32 scans, and refined the lowest, which it also tried at 24 other places. Another learned potential climbed from 32 copies of the lowest tops. DFT tried 2 of the lowest paths, and a lower one may exist. Moves between sites and conformers are taken to be faster than the step. One calculator jumped between all these structures, which is the likely cause of any warning on its trajectory's energy.", "known_errors": ["Against 15 barriers of small molecules on Ru, Rh, Ir and NiAl, derived from measurements (three are those of functionals that match molecular beams, one of them RPBE), the mean absolute error was 0.41 eV (46% of the mean size) in rev-vdW-DF2, 0.50 (55%) in r²SCAN+rVV10, 0.35 (39%) in optB88-vdW and 0.16 (18%) in RPBE. On average rev-vdW-DF2 put the 7 from the gas 0.56 eV (77%) too low, the 5 splittings on the surface 0.29 eV (31%) too low and the 3 recombinations 0.28 eV (22%) too high. In rev-vdW-DF2, 29 differences between them of over 0.2 eV (0.87 on average) were 58% off, and 86% had the right sign. So rev-vdW-DF2 missed our pass mark (0.2 eV and 25%, with differences under 50% off and 85% right in sign). RPBE met it. Trends between faces are barely tested. No measured case had a halogen, a precursor or a large ligand, or was on Mo or a silicide.", "In all 26 whole reactions that were checked against tabulated enthalpies (of metal halides, carbonyls and RuO₄), all four methods put the way from the gaseous precursor to the film too far uphill, by a mean 1.6 to 1.9 eV a molecule (47% to 57% of the mean size). Their spread doesn't show this error, and how it's shared among the steps is unknown.", "A random 162 steps were searched again on PET-MAD alone, about three times as hard and from another seed. In rev-vdW-DF2 its top was over 0.1 eV lower (about 14% of a typical barrier) in 24, and that much higher in 11. Only 10 of the lower ones were converged saddles that lead to the products, and those were at most 0.5 eV lower.", "As a test of the program alone, VASP made r²SCAN+rVV10 single points on the same structures for 1099 steps of smaller fragments without spin. Its barriers differed from our DFT code's by a mean 0.004 eV (0.6% of their mean size), and by at most 0.03."], "outcome": "The top is a saddle that was converged on DFT's forces, with a negative curvature along its mode. DFT relaxations from its two sides gave the structures before and after it. Those could stop at 0.05 eV/Å, so either may be a shelf and no true minimum. It's the highest point of a path of several stages, not all of which DFT followed.", "top_above_the_reactants_eV": {"rev-vdW-DF2": 0.87, "r²SCAN+rVV10": 0.99, "optB88-vdW": 0.94, "RPBE": 0.86, "range": "0.13 eV, 14% of their mean size (0.12 eV without RPBE)"}, "reaction_energy_eV": {"rev-vdW-DF2": -0.29, "r²SCAN+rVV10": -0.28, "optB88-vdW": -0.32, "RPBE": -0.25, "range": "0.07 eV, 25% of their mean size (0.04 eV without RPBE)", "signs": "agree"}, "rates": {"about": "By transition-state theory, at kT/h over the highest in free energy of the top and the two sides, with no tunnelling, diffusion or count of equivalent paths. Where two fragments meet, a constant is per site, and is to be multiplied by both coverages. The adsorbate's atoms vibrate harmonically on a rigid slab, with imaginary modes and those under 50 cm⁻¹ raised to that, which understates the entropy of what is loosely bound.", "°C": [200, 300, 400], "forward": {"rev-vdW-DF2_zero_point_change_to_the_top_eV": -0.03, "rev-vdW-DF2_prefactor_over_the_top_at_300_°C_per_s": "4.3e+12", "log10_rate_constant_per_s": {"rev-vdW-DF2": [3.7, 5.3, 6.4], "r²SCAN+rVV10": [2.5, 4.2, 5.5], "optB88-vdW": [3.0, 4.7, 5.8], "RPBE": [3.8, 5.4, 6.5], "range": [1.3, 1.2, 1.0], "range_without_RPBE": [1.2, 1.1, 0.9]}}, "backward": {"rev-vdW-DF2_zero_point_change_to_the_top_eV": -0.16, "rev-vdW-DF2_prefactor_over_the_top_at_300_°C_per_s": "1.5e+13", "log10_rate_constant_per_s": {"rev-vdW-DF2": [2.4, 4.3, 5.7], "r²SCAN+rVV10": [1.3, 3.5, 5.0], "optB88-vdW": [1.3, 3.5, 5.0], "RPBE": [3.0, 4.8, 6.1], "range": [1.7, 1.3, 1.1], "range_without_RPBE": [1.1, 0.8, 0.7]}}}, "in_rev-vdW-DF2": {"apart": {"Ni(Cp)*": "Ni to 3 Ni and 3 Si; C to 1 Ni (×2); C to 1 Si", "H*": "H to 1 Si", "Ni*": "Ni to 4 Ni and 3 Si", "CpH*": "C to 1 Si (×2); C to 1 Ni (×2)"}, "along_the_path": {"before": {"eV_against_the_top_on_the_structures_mesh": -0.33, "parting_Ni1–C4_Å": 2.04, "forming_C10–H12_Å": 2.42, "bonded": "Ni to 4 Ni and 3 Si; C to 1 Ni (×2); C to 1 Si; H to 2 Ni"}, "top": {"eV_against_the_top_on_the_structures_mesh": 0.0, "parting_Ni1–C4_Å": 2.03, "forming_C10–H12_Å": 1.43, "bonded": "Ni to 4 Ni and 3 Si; C to 1 Ni (×2); C to 1 Si; H to 2 Ni"}, "after": {"eV_against_the_top_on_the_structures_mesh": -0.63, "parting_Ni1–C4_Å": 2.05, "forming_C10–H12_Å": 1.1, "bonded": "Ni to 4 Ni and 3 Si; C to 1 Ni; C to 1 Si"}}, "at_the_top": {"bonds_to_the_slab_Å": {"Ni1–Si(s)": [2.22, 2.28, 2.33], "Ni1–Ni(s)": [2.56, 2.58, 2.64, 2.77], "C2–Ni(s)": [2.13], "C8–Si(s)": [1.97], "C10–Ni(s)": [2.15], "H12–Ni(s)": [1.65, 1.8]}, "own_bonds_Å": {"Ni1–C4": 2.03, "C2–C4": 1.46, "Ni1–C6": 2.15, "C4–C6": 1.42, "C6–C8": 1.52, "C2–C10": 1.45, "C8–C10": 1.54}, "bader_charge_e": -0.88, "bader_charges_e": {"Ni1": -0.15, "C2": -0.11, "C4": -0.1, "C6": -0.12, "C8": -0.54, "C10": -0.09}, "work_function_eV": {"clean": 5.01, "with_it": 4.09}, "d_band_centre_of_the_bonded_atoms_when_clean_eV": -1.97, "largest_move_of_a_slab_atom_Å": 0.83, "wavenumbers_cm-1": "605i 125 131 170 175 219 226 328 344 434 587 649 720 748 773 797 824 864 880 935 975 985 1028 1046 1104 1177 1216 1290 1327 1380 1462 2982 3019 3092 3101 3114", "structure_Å": "Ni1 0.00 0.00 0.47; C2 1.64 -0.73 2.43; H3 2.49 -0.23 2.89; C4 0.29 -0.17 2.47; H5 0.05 0.78 2.94; C6 -0.64 -1.19 2.15; H7 -1.69 -1.15 2.44; C8 0.08 -2.51 1.94; H9 -0.35 -3.35 2.51; C10 1.54 -2.17 2.29; H11 2.09 -2.82 2.98; H12 2.35 -2.71 1.24; Si(s) 1.18 0.06 -1.53; Ni(s) -0.61 -1.37 -1.62; Ni(s) -1.16 1.20 -1.57; Si(s) 0.25 2.21 -0.02; Si(s) -2.12 -0.38 -0.09; Ni(s) 2.23 -1.26 0.46; Ni(s) 2.41 1.24 -0.10; Si(s) 0.24 -2.82 0.00; Ni(s) 2.37 -3.76 -0.23"}}, "notes_on_the_results": {"doubts": ["The top moves an atom of the slab by 0.83 Å, so it doesn't simply lie on the face as that was cut."]}, "run_times": ["a search for a fragment's poses with the learned potential PET-MAD (91 atoms): 571 s on 16 vCPUs (AMD EPYC).", "a search for a step's saddles with the learned potential PET-MAD (92 atoms): 2,776 s on 16 vCPUs (AMD EPYC).", "rev-vdW-DF2 search for a saddle and its ends in our DFT code, with the learned potential PET-MAD choosing the steps, 2 runs (92 atoms): 492 to 1,405 s each on 16 vCPUs (AMD EPYC).", "rev-vdW-DF2 relaxation of a slab in our DFT code (80 atoms): 40 s on 16 vCPUs (Intel Xeon).", "rev-vdW-DF2 single point on a slab in our DFT code, with a search for lower electronic states, 3 runs (80 to 92 atoms): 38 to 545 s each on 16 vCPUs (AMD EPYC, Intel Xeon).", "r²SCAN+rVV10 single point on a slab in our DFT code, with a search for lower electronic states, 2 runs (80 to 92 atoms): 306 to 477 s each on 16 vCPUs (Intel Xeon).", "optB88-vdW single point on a slab in our DFT code, with a search for lower electronic states, 2 runs (80 to 92 atoms): 35 to 70 s each on 16 vCPUs (AMD EPYC).", "RPBE single point on a slab in our DFT code, with a search for lower electronic states, 2 runs (80 to 92 atoms): 28 to 43 s each on 16 vCPUs (AMD EPYC).", "searches for saddles and their ends with a learned potential, and not DFT (92 atoms): 24 s on one shared H100.", "rev-vdW-DF2 force constants of an adsorbate by finite differences in our DFT code, 2 runs (92 atoms): 505 to 1,701 s each on 16 vCPUs (AMD EPYC, Intel Xeon)."]}